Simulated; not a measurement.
{"formula": "Tl2Ba2CaCu2O8", "space_group": "I4/mmm", "property": "the elastic constants, and the bulk, shear and Young's moduli, in a hybrid", "method": {"name": "small strains in a hybrid, starting from the crystal as relaxed in r²SCAN0", "program": "dft", "run_in": "r²SCAN0", "as_run": ["The DFT code strained the relaxed crystal in r²SCAN0. Its stresses aren't corrected for its coarse k-mesh, since we make no such correction for a magnetic insulator."], "in_general": "The crystal is strained slightly along each independent direction, in the hybrid that relaxed it and its own magnetic order. Each cell's atoms are relaxed on a coarse k-mesh, and r²SCAN's change of stress on a fine one corrects for that, except in a magnetic or correlated insulator, or where a strain nearly closes r²SCAN's gap. The moduli are Hill's means at 0 K. The DFT code relaxes the crystal and each strained cell's atoms, and gives the stresses. Our own scripts combine them and fit the constants."}, "notes": ["The DFT code strained the relaxed crystal in r²SCAN0. Its stresses aren't corrected for its coarse k-mesh, since we make no such correction for a magnetic insulator."], "values": {"bulk_modulus_in_GPa": 102, "shear_modulus_in_GPa": 53, "Young's_modulus_in_GPa": 136}, "structure": {"cell": {"a": 3.844, "c": 29.8}, "sites": [["Tl", "4e", 0, 0, 0.2876], ["Ba", "4e", 0, 0, 0.1158], ["Ca", "2a", 0, 0, 0], ["Cu", "4e", 0, 0, 0.4489], ["O", "4e", 0, 0, 0.2205], ["O", "4e", 0, 0, 0.3532], ["O", "8g", 0, 0.5, 0.0522]], "relaxed_in": "r²SCAN0", "starting_structure": "a calculated one from the Materials Project"}, "notes_on_the_results": {"notes": ["Elastic constants in GPa (atoms relaxed under strains of about 1%, x along a and y in the plane of a and b, averaged over magnetic domains): C₁₁ = 194, C₁₂ = 82.7, C₁₃ = 55.2, C₃₃ = 155, C₄₄ = 41.0, C₆₆ = 76.8.", "A polycrystal, by Hill's mean: bulk modulus 102 GPa, shear modulus 53.4 GPa, Young's modulus 136 GPa, Poisson's ratio 0.28."]}, "run_times": {"this_calculation": ["r²SCAN0 relaxation in a fixed cell for the elastic constants, 7 runs (30 atoms, 20 k-points, spin-polarised): from 2.3 min (3 steps) to 4.2 min (6 steps) on 16 vCPUs, summing to 22 min."]}}